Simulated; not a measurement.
{"material": "La in Au", "family": "solutes and stacking faults in silver and gold", "design": {"metal": "Au", "solute": "La"}, "subject": "A solute's effect on the intrinsic stacking fault of an fcc metal", "method": "The DFT code: r²SCAN with PAW at 420 eV and Gaussian smearing of 0.2 eV, extrapolated to none. Periodic stacks of six close-packed layers of four atoms, with and without an intrinsic fault, have their atoms relaxed in a fixed cell, on a mesh of 15×15×5 k-points, or 17×17×6 in Cu. A solute's volume comes from the stress in a cube of 108 atoms, which the learned potential PET-OMat relaxes first. It has 6×6×6 k-points, or 3×3×3 where a solute off centre leaves too little symmetry, which moved three solutes' volumes by 0.3 to 0.8 Å³. Solutes from Ti to Co, Nb to Ru and Ta to Os are given a starting spin. If PET-OMat finds that a rattle lowers any stack with the solute, all four start from its rattled minima. Those stacks, and the ones with spin in Ag or Au, have 11×11×4 k-points, or 13×13×5 in Cu.", "check_against_measurements": {"summary": "Six pure metals' faults were compared with the medians of electron microscopy's values (among them Cockayne 1971, Stobbs 1971, Jenkins 1972, Carter 1977, Mills 1989 and Balk 2001), and the ratio between two of them was about 30% off. Five solutes' slopes were 1.6 mJ/m² off for each at.%, against 2.7 for predicting no change: Sn in Ag (Ruff 1967), and in Cu, where ours were all steeper, Al (Carter 1977 and others), Mn (Phil. Mag. A 56, 161, 1987), Zn (Howie 1961) and Ge (J. Phys. Soc. Japan 18 Suppl. II, 118, 1963), the last two being single alloys of 8 to 10 at.% that we set against other studies' pure Cu. A sixth, Mg in Al (Kritzinger 1967), whose measured change is within its own error, was missed by 36. Those slopes took the pure metal as the zero. After tests in thicker stacks the third layer replaced it, and the same five are then 0.95 mJ/m² off, which is no fresh test. Differences between solutes were tested only within Cu, while nothing checks a solute in Au or the added volume.", "properties": {"slope of the stacking-fault energy": {"bar": "missed, with an error of 1.6 mJ/m² on five solutes in Cu and Ag, which is just at the bar and beats the 2.7 of predicting no change, though counting an imprecise measurement in Al would make both about 15, and the slope's zero has since been changed", "least_change_taken_as_resolved": "2.4 mJ/m² per at.%"}}}, "limits": "All is at 0 K. The solute takes the place of a metal atom and lies at random, so it doesn't gather at the fault, and whether it would dissolve or precipitate isn't tested. Each solute has six images of itself two bond lengths away in its layer, with their spins parallel. The third layer is the slope's zero, which leaves out whatever the solute does from afar, as by swelling the lattice. For six solutes in Cu, five of them picked since their third layer lay far from the pure metal's value, stacks of twelve layers gave slopes within 1.0 mJ/m² of these with their own farthest layer as the zero, and within 2.6 with the pure metal as the zero. All four slopes that were checked in Cu were 0.4 to 1.2 mJ/m² too negative, so the sign of a slope smaller than that is unsure. A solute with spin starts from one state in each cell, and no lower one is sought. In the DFT code, another start lowered the unrelaxed stack with the solute beside the fault by 0.04 to 0.06 eV for Ti in Ag, by 0.02 for V in Au, and by under 0.01 for six other pairs. There 0.01 eV is 0.4 mJ/m² in the slope, so the sign of Ti's in Ag is unsure.", "values": [{"property": "volume that one dissolved atom adds", "value": 16.958, "unit": "Å³"}, {"property": "stacking-fault energy of the pure metal", "value": 32.428, "unit": "mJ/m²"}, {"property": "slope of the stacking-fault energy", "value": -4.72, "unit": "mJ/m² per at.%"}], "report": "Au is fcc here, with a = 4.124 Å and a bulk modulus of 153 GPa.\nIn the grain, La (in place of one Au, 12 neighbours at 3.03 Å and the next at 4.09) changes the volume by +16.96 Å³, or +97% of one Au atom's. The learned potential PET-OMat relaxed that cell, and r²SCAN's forces on it were too small to ask for a further step.\nAt 0 K, the intrinsic stacking fault of pure Au costs 32.4 mJ/m². With La as a quarter of the first, second or third layer from the fault, it costs -7.5, 14.9 or 33.2. In so thin a stack the solute's images can shift all three alike, so the third is taken as the zero. A random solution has the first two's differences from it on both sides of the fault, so each at.% changes the fault's energy by -4.72 mJ/m².", "cells": [{"cell": "clean grain", "dft_version": "0.2.0", "k_mesh": [6, 6, 6], "energy_eV": -1421658.4147126144, "stress_GPa": [[-0.0061, 0.0, 0.0], [0.0, -0.0061, 0.0], [0.0, 0.0, -0.0061]], "total_site_moment_bohr_magnetons": 0.0, "start_made_by": "the ideal lattice", "start_angstrom": {"symbols": ["Au", "Au", "Au", "Au", "Au", "Au", "Au", "Au", "Au", "Au", "Au", "Au", "Au", "Au", "Au", "Au", "Au", "Au", "Au", "Au", "Au", "Au", "Au", "Au", "Au", "Au", "Au", "Au", "Au", "Au", "Au", "Au", "Au", "Au", "Au", "Au", "Au", "Au", "Au", "Au", "Au", "Au", "Au", "Au", "Au", "Au", "Au", "Au", "Au", "Au", "Au", "Au", "Au", "Au", "Au", "Au", "Au", "Au", "Au", "Au", "Au", "Au", "Au", "Au", "Au", "Au", "Au", "Au", "Au", "Au", "Au", "Au", "Au", "Au", "Au", "Au", "Au", "Au", "Au", "Au", "Au", "Au", "Au", "Au", "Au", "Au", "Au", "Au", "Au", "Au", "Au", "Au", "Au", "Au", "Au", "Au", "Au", "Au", "Au", "Au", "Au", "Au", "Au", "Au", "Au", "Au", "Au", "Au"], "cell": [[12.3729, 0.0, 0.0], [0.0, 12.3729, 0.0], [0.0, 0.0, 12.3729]], "positions": [[0.0, 0.0, 0.0], [0.0, 2.06215, 2.06215], [2.06215, 0.0, 2.06215], [2.06215, 2.06215, 0.0], [0.0, 0.0, 4.1243], [0.0, 2.06215, 6.18645], [2.06215, 0.0, 6.18645], [2.06215, 2.06215, 4.1243], [0.0, 0.0, 8.2486], [0.0, 2.06215, 10.31075], [2.06215, 0.0, 10.31075], [2.06215, 2.06215, 8.2486], [0.0, 4.1243, 0.0], [0.0, 6.18645, 2.06215], [2.06215, 4.1243, 2.06215], [2.06215, 6.18645, 0.0], [0.0, 4.1243, 4.1243], [0.0, 6.18645, 6.18645], [2.06215, 4.1243, 6.18645], [2.06215, 6.18645, 4.1243], [0.0, 4.1243, 8.2486], [0.0, 6.18645, 10.31075], [2.06215, 4.1243, 10.31075], [2.06215, 6.18645, 8.2486], [0.0, 8.2486, 0.0], [0.0, 10.31075, 2.06215], [2.06215, 8.2486, 2.06215], [2.06215, 10.31075, 0.0], [0.0, 8.2486, 4.1243], [0.0, 10.31075, 6.18645], [2.06215, 8.2486, 6.18645], [2.06215, 10.31075, 4.1243], [0.0, 8.2486, 8.2486], [0.0, 10.31075, 10.31075], [2.06215, 8.2486, 10.31075], [2.06215, 10.31075, 8.2486], [4.1243, 0.0, 0.0], [4.1243, 2.06215, 2.06215], [6.18645, 0.0, 2.06215], [6.18645, 2.06215, 0.0], [4.1243, 0.0, 4.1243], [4.1243, 2.06215, 6.18645], [6.18645, 0.0, 6.18645], [6.18645, 2.06215, 4.1243], [4.1243, 0.0, 8.2486], [4.1243, 2.06215, 10.31075], [6.18645, 0.0, 10.31075], [6.18645, 2.06215, 8.2486], [4.1243, 4.1243, 0.0], [4.1243, 6.18645, 2.06215], [6.18645, 4.1243, 2.06215], [6.18645, 6.18645, 0.0], [4.1243, 4.1243, 4.1243], [4.1243, 6.18645, 6.18645], [6.18645, 4.1243, 6.18645], [6.18645, 6.18645, 4.1243], [4.1243, 4.1243, 8.2486], [4.1243, 6.18645, 10.31075], [6.18645, 4.1243, 10.31075], [6.18645, 6.18645, 8.2486], [4.1243, 8.2486, 0.0], [4.1243, 10.31075, 2.06215], [6.18645, 8.2486, 2.06215], [6.18645, 10.31075, 0.0], [4.1243, 8.2486, 4.1243], [4.1243, 10.31075, 6.18645], [6.18645, 8.2486, 6.18645], [6.18645, 10.31075, 4.1243], [4.1243, 8.2486, 8.2486], [4.1243, 10.31075, 10.31075], [6.18645, 8.2486, 10.31075], [6.18645, 10.31075, 8.2486], [8.2486, 0.0, 0.0], [8.2486, 2.06215, 2.06215], [10.31075, 0.0, 2.06215], [10.31075, 2.06215, 0.0], [8.2486, 0.0, 4.1243], [8.2486, 2.06215, 6.18645], [10.31075, 0.0, 6.18645], [10.31075, 2.06215, 4.1243], [8.2486, 0.0, 8.2486], [8.2486, 2.06215, 10.31075], [10.31075, 0.0, 10.31075], [10.31075, 2.06215, 8.2486], [8.2486, 4.1243, 0.0], [8.2486, 6.18645, 2.06215], [10.31075, 4.1243, 2.06215], [10.31075, 6.18645, 0.0], [8.2486, 4.1243, 4.1243], [8.2486, 6.18645, 6.18645], [10.31075, 4.1243, 6.18645], [10.31075, 6.18645, 4.1243], [8.2486, 4.1243, 8.2486], [8.2486, 6.18645, 10.31075], [10.31075, 4.1243, 10.31075], [10.31075, 6.18645, 8.2486], [8.2486, 8.2486, 0.0], [8.2486, 10.31075, 2.06215], [10.31075, 8.2486, 2.06215], [10.31075, 10.31075, 0.0], [8.2486, 8.2486, 4.1243], [8.2486, 10.31075, 6.18645], [10.31075, 8.2486, 6.18645], [10.31075, 10.31075, 4.1243], [8.2486, 8.2486, 8.2486], [8.2486, 10.31075, 10.31075], [10.31075, 8.2486, 10.31075], [10.31075, 10.31075, 8.2486]]}, "relaxed_by_dft_angstrom": {"symbols": ["Au", "Au", "Au", "Au", "Au", "Au", "Au", "Au", "Au", "Au", "Au", "Au", "Au", "Au", "Au", "Au", "Au", "Au", "Au", "Au", "Au", "Au", "Au", "Au", "Au", "Au", "Au", "Au", "Au", "Au", "Au", "Au", "Au", "Au", "Au", "Au", "Au", "Au", "Au", "Au", "Au", "Au", "Au", "Au", "Au", "Au", "Au", "Au", "Au", "Au", "Au", "Au", "Au", "Au", "Au", "Au", "Au", "Au", "Au", "Au", "Au", "Au", "Au", "Au", "Au", "Au", "Au", "Au", "Au", "Au", "Au", "Au", "Au", "Au", "Au", "Au", "Au", "Au", "Au", "Au", "Au", "Au", "Au", "Au", "Au", "Au", "Au", "Au", "Au", "Au", "Au", "Au", "Au", "Au", "Au", "Au", "Au", "Au", "Au", "Au", "Au", "Au", "Au", "Au", "Au", "Au", "Au", "Au"], "cell": [[12.3729, 0.0, 0.0], [0.0, 12.3729, 0.0], [0.0, 0.0, 12.3729]], "positions": [[0.0, 0.0, 0.0], [0.0, 2.06215, 2.06215], [2.06215, 0.0, 2.06215], [2.06215, 2.06215, 0.0], [0.0, 0.0, 4.1243], [0.0, 2.06215, 6.18645], [2.06215, 0.0, 6.18645], [2.06215, 2.06215, 4.1243], [0.0, 0.0, 8.2486], [0.0, 2.06215, 10.31075], [2.06215, 0.0, 10.31075], [2.06215, 2.06215, 8.2486], [0.0, 4.1243, 0.0], [0.0, 6.18645, 2.06215], [2.06215, 4.1243, 2.06215], [2.06215, 6.18645, 0.0], [0.0, 4.1243, 4.1243], [0.0, 6.18645, 6.18645], [2.06215, 4.1243, 6.18645], [2.06215, 6.18645, 4.1243], [0.0, 4.1243, 8.2486], [0.0, 6.18645, 10.31075], [2.06215, 4.1243, 10.31075], [2.06215, 6.18645, 8.2486], [0.0, 8.2486, 0.0], [0.0, 10.31075, 2.06215], [2.06215, 8.2486, 2.06215], [2.06215, 10.31075, 0.0], [0.0, 8.2486, 4.1243], [0.0, 10.31075, 6.18645], [2.06215, 8.2486, 6.18645], [2.06215, 10.31075, 4.1243], [0.0, 8.2486, 8.2486], [0.0, 10.31075, 10.31075], [2.06215, 8.2486, 10.31075], [2.06215, 10.31075, 8.2486], [4.1243, 0.0, 0.0], [4.1243, 2.06215, 2.06215], [6.18645, 0.0, 2.06215], [6.18645, 2.06215, 0.0], [4.1243, 0.0, 4.1243], [4.1243, 2.06215, 6.18645], [6.18645, 0.0, 6.18645], [6.18645, 2.06215, 4.1243], [4.1243, 0.0, 8.2486], [4.1243, 2.06215, 10.31075], [6.18645, 0.0, 10.31075], [6.18645, 2.06215, 8.2486], [4.1243, 4.1243, 0.0], [4.1243, 6.18645, 2.06215], [6.18645, 4.1243, 2.06215], [6.18645, 6.18645, 0.0], [4.1243, 4.1243, 4.1243], [4.1243, 6.18645, 6.18645], [6.18645, 4.1243, 6.18645], [6.18645, 6.18645, 4.1243], [4.1243, 4.1243, 8.2486], [4.1243, 6.18645, 10.31075], [6.18645, 4.1243, 10.31075], [6.18645, 6.18645, 8.2486], [4.1243, 8.2486, 0.0], [4.1243, 10.31075, 2.06215], [6.18645, 8.2486, 2.06215], [6.18645, 10.31075, 0.0], [4.1243, 8.2486, 4.1243], [4.1243, 10.31075, 6.18645], [6.18645, 8.2486, 6.18645], [6.18645, 10.31075, 4.1243], [4.1243, 8.2486, 8.2486], [4.1243, 10.31075, 10.31075], [6.18645, 8.2486, 10.31075], [6.18645, 10.31075, 8.2486], [8.2486, 0.0, 0.0], [8.2486, 2.06215, 2.06215], [10.31075, 0.0, 2.06215], [10.31075, 2.06215, 0.0], [8.2486, 0.0, 4.1243], [8.2486, 2.06215, 6.18645], [10.31075, 0.0, 6.18645], [10.31075, 2.06215, 4.1243], [8.2486, 0.0, 8.2486], [8.2486, 2.06215, 10.31075], [10.31075, 0.0, 10.31075], [10.31075, 2.06215, 8.2486], [8.2486, 4.1243, 0.0], [8.2486, 6.18645, 2.06215], [10.31075, 4.1243, 2.06215], [10.31075, 6.18645, 0.0], [8.2486, 4.1243, 4.1243], [8.2486, 6.18645, 6.18645], [10.31075, 4.1243, 6.18645], [10.31075, 6.18645, 4.1243], [8.2486, 4.1243, 8.2486], [8.2486, 6.18645, 10.31075], [10.31075, 4.1243, 10.31075], [10.31075, 6.18645, 8.2486], [8.2486, 8.2486, 0.0], [8.2486, 10.31075, 2.06215], [10.31075, 8.2486, 2.06215], [10.31075, 10.31075, 0.0], [8.2486, 8.2486, 4.1243], [8.2486, 10.31075, 6.18645], [10.31075, 8.2486, 6.18645], [10.31075, 10.31075, 4.1243], [8.2486, 8.2486, 8.2486], [8.2486, 10.31075, 10.31075], [10.31075, 8.2486, 10.31075], [10.31075, 10.31075, 8.2486]]}}, {"cell": "grain with one La", "site": "in place of one Au, 12 neighbours at 3.03 Å and the next at 4.09", "energy_from_the_grain_eV": 0.0, "k_mesh": [6, 6, 6], "energy_eV": -1414761.398997666, "stress_GPa": [[-1.3741, -0.0, -0.0], [-0.0, -1.3741, -0.0], [-0.0, -0.0, -1.3741]], "total_site_moment_bohr_magnetons": 0.0, "start_made_by": "relaxation in the learned potential PET-OMat", "start_angstrom": {"symbols": ["La", "Au", "Au", "Au", "Au", "Au", "Au", "Au", "Au", "Au", "Au", "Au", "Au", "Au", "Au", "Au", "Au", "Au", "Au", "Au", "Au", "Au", "Au", "Au", "Au", "Au", "Au", "Au", "Au", "Au", "Au", "Au", "Au", "Au", "Au", "Au", "Au", "Au", "Au", "Au", "Au", "Au", "Au", "Au", "Au", "Au", "Au", "Au", "Au", "Au", "Au", "Au", "Au", "Au", "Au", "Au", "Au", "Au", "Au", "Au", "Au", "Au", "Au", "Au", "Au", "Au", "Au", "Au", "Au", "Au", "Au", "Au", "Au", "Au", "Au", "Au", "Au", "Au", "Au", "Au", "Au", "Au", "Au", "Au", "Au", "Au", "Au", "Au", "Au", "Au", "Au", "Au", "Au", "Au", "Au", "Au", "Au", "Au", "Au", "Au", "Au", "Au", "Au", "Au", "Au", "Au", "Au", "Au"], "cell": [[12.3729, 0.0, 0.0], [0.0, 12.3729, 0.0], [0.0, 0.0, 12.3729]], "positions": [[0.001141, 0.002503, 0.005775], [0.001141, 2.142272, 2.145544], [2.14091, 0.002503, 2.145544], [2.14091, 2.142272, 0.005775], [0.001141, 0.002503, 4.094872], [0.001141, 2.05168, 6.192225], [2.050318, 0.002503, 6.192225], [2.076688, 2.07805, 4.153041], [0.001141, 0.002503, 8.289579], [0.001141, 2.142272, 10.238906], [2.14091, 0.002503, 10.238906], [2.076688, 2.07805, 8.231409], [0.001141, 4.0916, 0.005775], [0.001141, 6.188953, 2.054952], [2.076688, 4.149769, 2.081322], [2.050318, 6.188953, 0.005775], [0.001141, 4.172477, 4.175749], [0.001141, 6.188953, 6.192225], [2.073033, 4.130377, 6.192225], [2.073033, 6.188953, 4.133649], [0.001141, 4.172477, 8.208701], [0.001141, 6.188953, 10.329499], [2.076688, 4.149769, 10.303128], [2.073033, 6.188953, 8.250801], [0.001141, 8.286307, 0.005775], [0.001141, 10.235634, 2.145544], [2.076688, 8.228137, 2.081322], [2.14091, 10.235634, 0.005775], [0.001141, 8.205429, 4.175749], [0.001141, 10.326227, 6.192225], [2.073033, 8.247529, 6.192225], [2.076688, 10.299856, 4.153041], [0.001141, 8.205429, 8.208701], [0.001141, 10.235634, 10.238906], [2.076688, 8.228137, 10.303128], [2.076688, 10.299856, 8.231409], [4.090238, 0.002503, 0.005775], [4.148408, 2.07805, 2.081322], [6.187591, 0.002503, 2.054952], [6.187591, 2.05168, 0.005775], [4.171115, 0.002503, 4.175749], [4.129016, 2.074395, 6.192225], [6.187591, 0.002503, 6.192225], [6.187591, 2.074395, 4.133649], [4.171115, 0.002503, 8.208701], [4.148408, 2.07805, 10.303128], [6.187591, 0.002503, 10.329499], [6.187591, 2.074395, 8.250801], [4.171115, 4.172477, 0.005775], [4.129016, 6.188953, 2.077667], [6.187591, 4.130377, 2.077667], [6.187591, 6.188953, 0.005775], [4.130497, 4.131858, 4.13513], [4.129953, 6.188953, 6.192225], [6.187591, 4.131315, 6.192225], [6.187591, 6.188953, 4.134587], [4.130497, 4.131858, 8.24932], [4.129016, 6.188953, 10.306783], [6.187591, 4.130377, 10.306783], [6.187591, 6.188953, 8.249864], [4.171115, 8.205429, 0.005775], [4.148408, 10.299856, 2.081322], [6.187591, 8.247529, 2.077667], [6.187591, 10.326227, 0.005775], [4.130497, 8.246048, 4.13513], [4.129016, 10.303511, 6.192225], [6.187591, 8.246592, 6.192225], [6.187591, 10.303511, 4.133649], [4.130497, 8.246048, 8.24932], [4.148408, 10.299856, 10.303128], [6.187591, 8.247529, 10.306783], [6.187591, 10.303511, 8.250801], [8.284945, 0.002503, 0.005775], [8.226775, 2.07805, 2.081322], [10.234272, 0.002503, 2.145544], [10.234272, 2.142272, 0.005775], [8.204067, 0.002503, 4.175749], [8.246167, 2.074395, 6.192225], [10.324865, 0.002503, 6.192225], [10.298495, 2.07805, 4.153041], [8.204067, 0.002503, 8.208701], [8.226775, 2.07805, 10.303128], [10.234272, 0.002503, 10.238906], [10.298495, 2.07805, 8.231409], [8.204067, 4.172477, 0.005775], [8.246167, 6.188953, 2.077667], [10.298495, 4.149769, 2.081322], [10.324865, 6.188953, 0.005775], [8.244686, 4.131858, 4.13513], [8.24523, 6.188953, 6.192225], [10.30215, 4.130377, 6.192225], [10.30215, 6.188953, 4.133649], [8.244686, 4.131858, 8.24932], [8.246167, 6.188953, 10.306783], [10.298495, 4.149769, 10.303128], [10.30215, 6.188953, 8.250801], [8.204067, 8.205429, 0.005775], [8.226775, 10.299856, 2.081322], [10.298495, 8.228137, 2.081322], [10.234272, 10.235634, 0.005775], [8.244686, 8.246048, 4.13513], [8.246167, 10.303511, 6.192225], [10.30215, 8.247529, 6.192225], [10.298495, 10.299856, 4.153041], [8.244686, 8.246048, 8.24932], [8.226775, 10.299856, 10.303128], [10.298495, 8.228137, 10.303128], [10.298495, 10.299856, 8.231409]]}, "relaxed_by_dft_angstrom": {"symbols": ["La", "Au", "Au", "Au", "Au", "Au", "Au", "Au", "Au", "Au", "Au", "Au", "Au", "Au", "Au", "Au", "Au", "Au", "Au", "Au", "Au", "Au", "Au", "Au", "Au", "Au", "Au", "Au", "Au", "Au", "Au", "Au", "Au", "Au", "Au", "Au", "Au", "Au", "Au", "Au", "Au", "Au", "Au", "Au", "Au", "Au", "Au", "Au", "Au", "Au", "Au", "Au", "Au", "Au", "Au", "Au", "Au", "Au", "Au", "Au", "Au", "Au", "Au", "Au", "Au", "Au", "Au", "Au", "Au", "Au", "Au", "Au", "Au", "Au", "Au", "Au", "Au", "Au", "Au", "Au", "Au", "Au", "Au", "Au", "Au", "Au", "Au", "Au", "Au", "Au", "Au", "Au", "Au", "Au", "Au", "Au", "Au", "Au", "Au", "Au", "Au", "Au", "Au", "Au", "Au", "Au", "Au", "Au"], "cell": [[12.3729, 0.0, 0.0], [0.0, 12.3729, 0.0], [0.0, 0.0, 12.3729]], "positions": [[0.001141, 0.002503, 0.005775], [0.001141, 2.142272, 2.145544], [2.14091, 0.002503, 2.145544], [2.14091, 2.142272, 0.005775], [0.001141, 0.002503, 4.094872], [0.001141, 2.05168, 6.192225], [2.050318, 0.002503, 6.192225], [2.076688, 2.07805, 4.153041], [0.001141, 0.002503, 8.289579], [0.001141, 2.142272, 10.238906], [2.14091, 0.002503, 10.238906], [2.076688, 2.07805, 8.231409], [0.001141, 4.0916, 0.005775], [0.001141, 6.188953, 2.054952], [2.076688, 4.149769, 2.081322], [2.050318, 6.188953, 0.005775], [0.001141, 4.172477, 4.175749], [0.001141, 6.188953, 6.192225], [2.073033, 4.130377, 6.192225], [2.073033, 6.188953, 4.133649], [0.001141, 4.172477, 8.208701], [0.001141, 6.188953, 10.329499], [2.076688, 4.149769, 10.303128], [2.073033, 6.188953, 8.250801], [0.001141, 8.286307, 0.005775], [0.001141, 10.235634, 2.145544], [2.076688, 8.228137, 2.081322], [2.14091, 10.235634, 0.005775], [0.001141, 8.205429, 4.175749], [0.001141, 10.326227, 6.192225], [2.073033, 8.247529, 6.192225], [2.076688, 10.299856, 4.153041], [0.001141, 8.205429, 8.208701], [0.001141, 10.235634, 10.238906], [2.076688, 8.228137, 10.303128], [2.076688, 10.299856, 8.231409], [4.090238, 0.002503, 0.005775], [4.148407, 2.07805, 2.081322], [6.187591, 0.002503, 2.054952], [6.187591, 2.05168, 0.005775], [4.171115, 0.002503, 4.175749], [4.129015, 2.074395, 6.192225], [6.187591, 0.002503, 6.192225], [6.187591, 2.074395, 4.133649], [4.171115, 0.002503, 8.208701], [4.148407, 2.07805, 10.303128], [6.187591, 0.002503, 10.329499], [6.187591, 2.074395, 8.250801], [4.171115, 4.172477, 0.005775], [4.129015, 6.188953, 2.077667], [6.187591, 4.130377, 2.077667], [6.187591, 6.188953, 0.005775], [4.130496, 4.131858, 4.13513], [4.129953, 6.188953, 6.192225], [6.187591, 4.131315, 6.192225], [6.187591, 6.188953, 4.134587], [4.130496, 4.131858, 8.24932], [4.129015, 6.188953, 10.306783], [6.187591, 4.130377, 10.306783], [6.187591, 6.188953, 8.249864], [4.171115, 8.205429, 0.005775], [4.148407, 10.299856, 2.081322], [6.187591, 8.247529, 2.077667], [6.187591, 10.326227, 0.005775], [4.130496, 8.246048, 4.13513], [4.129015, 10.303511, 6.192225], [6.187591, 8.246592, 6.192225], [6.187591, 10.303511, 4.133649], [4.130496, 8.246048, 8.24932], [4.148407, 10.299856, 10.303128], [6.187591, 8.247529, 10.306783], [6.187591, 10.303511, 8.250801], [8.284945, 0.002503, 0.005775], [8.226775, 2.07805, 2.081322], [10.234272, 0.002503, 2.145544], [10.234272, 2.142272, 0.005775], [8.204067, 0.002503, 4.175749], [8.246167, 2.074395, 6.192225], [10.324865, 0.002503, 6.192225], [10.298494, 2.07805, 4.153041], [8.204067, 0.002503, 8.208701], [8.226775, 2.07805, 10.303128], [10.234272, 0.002503, 10.238906], [10.298494, 2.07805, 8.231409], [8.204067, 4.172477, 0.005775], [8.246167, 6.188953, 2.077667], [10.298494, 4.149769, 2.081322], [10.324865, 6.188953, 0.005775], [8.244686, 4.131858, 4.13513], [8.24523, 6.188953, 6.192225], [10.302149, 4.130377, 6.192225], [10.302149, 6.188953, 4.133649], [8.244686, 4.131858, 8.24932], [8.246167, 6.188953, 10.306783], [10.298494, 4.149769, 10.303128], [10.302149, 6.188953, 8.250801], [8.204067, 8.205429, 0.005775], [8.226775, 10.299856, 2.081322], [10.298494, 8.228137, 2.081322], [10.234272, 10.235634, 0.005775], [8.244686, 8.246048, 4.13513], [8.246167, 10.303511, 6.192225], [10.302149, 8.247529, 6.192225], [10.298494, 10.299856, 4.153041], [8.244686, 8.246048, 8.24932], [8.226775, 10.299856, 10.303128], [10.298494, 8.228137, 10.303128], [10.298494, 10.299856, 8.231409]]}}, {"cell": "close-packed stack, pure, with no fault", "dft_version": "0.2.0", "k_mesh": [15, 15, 5], "energy_eV": -315924.10330173257, "stress_GPa": [[-0.015, 0.0, -0.0], [0.0, -0.015, -0.0], [-0.0, -0.0, -0.097]], "total_site_moment_bohr_magnetons": 0.0, "start_made_by": "the ideal lattice", "start_angstrom": {"symbols": ["Au", "Au", "Au", "Au", "Au", "Au", "Au", "Au", "Au", "Au", "Au", "Au", "Au", "Au", "Au", "Au", "Au", "Au", "Au", "Au", "Au", "Au", "Au", "Au"], "cell": [[5.832217, -0.0, -0.0], [2.916108, 5.050848, -0.0], [0.0, -0.0, 14.285955]], "positions": [[0.0, 0.0, 0.0], [1.458054, 2.525424, -0.0], [2.916108, -0.0, -0.0], [4.374163, 2.525424, -0.0], [1.458054, 0.841808, 2.380993], [2.916108, 3.367232, 2.380993], [4.374163, 0.841808, 2.380993], [5.832217, 3.367232, 2.380993], [2.916108, 1.683616, 4.761985], [4.374163, 4.20904, 4.761985], [5.832217, 1.683616, 4.761985], [7.290271, 4.20904, 4.761985], [4.374163, 2.525424, 7.142978], [2.916108, -0.0, 7.142978], [1.458054, 2.525424, 7.142978], [-0.0, -0.0, 7.142978], [5.832217, 3.367232, 9.52397], [4.374163, 0.841808, 9.52397], [2.916108, 3.367232, 9.52397], [1.458054, 0.841808, 9.52397], [7.290271, 4.20904, 11.904963], [5.832217, 1.683616, 11.904963], [4.374163, 4.20904, 11.904963], [2.916108, 1.683616, 11.904963]]}, "relaxed_by_dft_angstrom": {"symbols": ["Au", "Au", "Au", "Au", "Au", "Au", "Au", "Au", "Au", "Au", "Au", "Au", "Au", "Au", "Au", "Au", "Au", "Au", "Au", "Au", "Au", "Au", "Au", "Au"], "cell": [[5.832217, 0.0, 0.0], [2.916108, 5.050848, 0.0], [0.0, 0.0, 14.285955]], "positions": [[0.0, 0.0, 0.0], [1.458054, 2.525424, 0.0], [2.916109, 0.0, 0.0], [4.374163, 2.525424, 0.0], [1.458054, 0.841808, 2.380993], [2.916108, 3.367232, 2.380993], [4.374163, 0.841808, 2.380993], [5.832217, 3.367232, 2.380993], [2.916108, 1.683616, 4.761985], [4.374162, 4.20904, 4.761985], [5.832217, 1.683616, 4.761985], [7.290271, 4.20904, 4.761985], [4.374163, 2.525424, 7.142978], [2.916109, 0.0, 7.142978], [1.458054, 2.525424, 7.142978], [0.0, 0.0, 7.142978], [5.832217, 3.367232, 9.52397], [4.374163, 0.841808, 9.52397], [2.916108, 3.367232, 9.52397], [1.458054, 0.841808, 9.52397], [7.290271, 4.20904, 11.904963], [5.832217, 1.683616, 11.904963], [4.374162, 4.20904, 11.904963], [2.916108, 1.683616, 11.904963]]}}, {"cell": "close-packed stack, pure, with a fault", "dft_version": "0.2.0", "k_mesh": [15, 15, 5], "energy_eV": -315924.04367956345, "stress_GPa": [[0.1428, 0.0055, 0.0061], [0.0055, 0.1492, -0.0035], [0.0061, -0.0035, -0.6227]], "total_site_moment_bohr_magnetons": 0.0, "start_made_by": "the ideal lattice", "start_angstrom": {"symbols": ["Au", "Au", "Au", "Au", "Au", "Au", "Au", "Au", "Au", "Au", "Au", "Au", "Au", "Au", "Au", "Au", "Au", "Au", "Au", "Au", "Au", "Au", "Au", "Au"], "cell": [[5.832217, -0.0, -0.0], [2.916108, 5.050848, -0.0], [-1.458054, 0.841808, 14.285955]], "positions": [[0.0, 0.0, 0.0], [1.458054, 2.525424, -0.0], [2.916108, -0.0, -0.0], [4.374163, 2.525424, -0.0], [1.458054, 0.841808, 2.380993], [2.916108, 3.367232, 2.380993], [4.374163, 0.841808, 2.380993], [5.832217, 3.367232, 2.380993], [2.916108, 1.683616, 4.761985], [4.374163, 4.20904, 4.761985], [5.832217, 1.683616, 4.761985], [7.290271, 4.20904, 4.761985], [4.374163, 2.525424, 7.142978], [5.832217, 5.050848, 7.142978], [1.458054, 2.525424, 7.142978], [2.916108, 5.050848, 7.142978], [5.832217, 3.367232, 9.52397], [4.374163, 0.841808, 9.52397], [2.916108, 3.367232, 9.52397], [1.458054, 0.841808, 9.52397], [1.458054, 4.20904, 11.904963], [0.0, 1.683616, 11.904963], [4.374163, 4.20904, 11.904963], [2.916108, 1.683616, 11.904963]]}, "relaxed_by_dft_angstrom": {"symbols": ["Au", "Au", "Au", "Au", "Au", "Au", "Au", "Au", "Au", "Au", "Au", "Au", "Au", "Au", "Au", "Au", "Au", "Au", "Au", "Au", "Au", "Au", "Au", "Au"], "cell": [[5.832217, 0.0, 0.0], [2.916108, 5.050848, 0.0], [-1.458054, 0.841808, 14.285955]], "positions": [[-7.6e-05, 4.4e-05, 0.008715], [1.457978, 2.525468, 0.008715], [2.916033, 4.4e-05, 0.008715], [4.374087, 2.525468, 0.008715], [1.45807, 0.841799, 2.394103], [2.916124, 3.367223, 2.394103], [4.374178, 0.841799, 2.394103], [5.832232, 3.367223, 2.394103], [2.916099, 1.683621, 4.766628], [4.374153, 4.209045, 4.766628], [5.832208, 1.683621, 4.766628], [7.290262, 4.209045, 4.766628], [4.374172, 2.525419, 7.138335], [5.832226, 5.050843, 7.138335], [1.458063, 2.525419, 7.138335], [2.916117, 5.050843, 7.138335], [5.832201, 3.367241, 9.51086], [4.374147, 0.841817, 9.51086], [2.916093, 3.367241, 9.51086], [1.458039, 0.841817, 9.51086], [1.45813, 4.208996, 11.896248], [7.6e-05, 1.683572, 11.896248], [4.374238, 4.208996, 11.896248], [2.916184, 1.683572, 11.896248]]}}, {"cell": "close-packed stack, one La, with no fault", "k_mesh": [15, 15, 5], "energy_eV": -309026.8237469353, "stress_GPa": [[0.0683, 0.0, -0.0], [0.0, 0.0683, -0.0], [-0.0, -0.0, -0.0205]], "total_site_moment_bohr_magnetons": 0.0, "start_made_by": "the ideal lattice", "start_angstrom": {"symbols": ["La", "Au", "Au", "Au", "Au", "Au", "Au", "Au", "Au", "Au", "Au", "Au", "Au", "Au", "Au", "Au", "Au", "Au", "Au", "Au", "Au", "Au", "Au", "Au"], "cell": [[5.909998, -0.0, 0.0], [2.954999, 5.118209, 0.0], [0.0, 0.0, 14.476481]], "positions": [[0.0, 0.0, 0.0], [1.4775, 2.559104, 0.0], [2.954999, -0.0, 0.0], [4.432499, 2.559104, 0.0], [1.4775, 0.853035, 2.412747], [2.954999, 3.412139, 2.412747], [4.432499, 0.853035, 2.412747], [5.909998, 3.412139, 2.412747], [2.954999, 1.70607, 4.825494], [4.432499, 4.265174, 4.825494], [5.909998, 1.70607, 4.825494], [7.387498, 4.265174, 4.825494], [4.432499, 2.559104, 7.23824], [2.954999, -0.0, 7.23824], [1.4775, 2.559104, 7.23824], [0.0, -0.0, 7.23824], [5.909998, 3.412139, 9.650987], [4.432499, 0.853035, 9.650987], [2.954999, 3.412139, 9.650987], [1.4775, 0.853035, 9.650987], [7.387498, 4.265174, 12.063734], [5.909998, 1.70607, 12.063734], [4.432499, 4.265174, 12.063734], [2.954999, 1.70607, 12.063734]]}, "relaxed_by_dft_angstrom": {"symbols": ["La", "Au", "Au", "Au", "Au", "Au", "Au", "Au", "Au", "Au", "Au", "Au", "Au", "Au", "Au", "Au", "Au", "Au", "Au", "Au", "Au", "Au", "Au", "Au"], "cell": [[5.909998, 0.0, 0.0], [2.954999, 5.118209, 0.0], [0.0, 0.0, 14.476481]], "positions": [[0.0, -0.0, -0.0], [1.4775, 2.559104, -0.0], [2.954999, -0.0, -0.0], [4.432499, 2.559104, -0.0], [1.50012, 0.866095, 2.566069], [2.954999, 3.386019, 2.566069], [4.409878, 0.866095, 2.566069], [5.909998, 3.412139, 2.385194], [2.954999, 1.70607, 4.959601], [4.447065, 4.256764, 4.875414], [5.909998, 1.722889, 4.875414], [7.372932, 4.256764, 4.875414], [4.432499, 2.559104, 7.23824], [2.954999, -0.0, 7.23824], [1.4775, 2.559104, 7.23824], [0.0, -0.0, 7.23824], [5.909998, 3.412139, 9.51688], [4.417933, 0.861444, 9.601067], [2.954999, 3.39532, 9.601067], [1.492066, 0.861444, 9.601067], [7.364877, 4.252114, 11.910412], [5.909998, 1.732189, 11.910412], [4.455119, 4.252114, 11.910412], [2.954999, 1.70607, 12.091287]]}}, {"cell": "close-packed stack, one La in layer 1 from a fault", "k_mesh": [15, 15, 5], "energy_eV": -309026.83796998864, "stress_GPa": [[0.0245, 0.0479, -0.0059], [0.0479, 0.0798, 0.0034], [-0.0059, 0.0034, 0.0502]], "total_site_moment_bohr_magnetons": 0.0, "start_made_by": "the ideal lattice", "start_angstrom": {"symbols": ["La", "Au", "Au", "Au", "Au", "Au", "Au", "Au", "Au", "Au", "Au", "Au", "Au", "Au", "Au", "Au", "Au", "Au", "Au", "Au", "Au", "Au", "Au", "Au"], "cell": [[5.909998, -0.0, 0.0], [2.954999, 5.118209, 0.0], [-1.4775, 0.853035, 14.476481]], "positions": [[0.0, 0.0, 0.0], [1.4775, 2.559104, 0.0], [2.954999, -0.0, 0.0], [4.432499, 2.559104, 0.0], [1.4775, 0.853035, 2.412747], [2.954999, 3.412139, 2.412747], [4.432499, 0.853035, 2.412747], [5.909998, 3.412139, 2.412747], [2.954999, 1.70607, 4.825494], [4.432499, 4.265174, 4.825494], [5.909998, 1.70607, 4.825494], [7.387498, 4.265174, 4.825494], [4.432499, 2.559104, 7.23824], [5.909998, 5.118209, 7.23824], [1.4775, 2.559104, 7.23824], [2.954999, 5.118209, 7.23824], [5.909998, 3.412139, 9.650987], [4.432499, 0.853035, 9.650987], [2.954999, 3.412139, 9.650987], [1.4775, 0.853035, 9.650987], [1.4775, 4.265174, 12.063734], [0.0, 1.70607, 12.063734], [4.432499, 4.265174, 12.063734], [2.954999, 1.70607, 12.063734]]}, "relaxed_by_dft_angstrom": {"symbols": ["La", "Au", "Au", "Au", "Au", "Au", "Au", "Au", "Au", "Au", "Au", "Au", "Au", "Au", "Au", "Au", "Au", "Au", "Au", "Au", "Au", "Au", "Au", "Au"], "cell": [[5.909998, 0.0, 0.0], [2.954999, 5.118209, 0.0], [-1.4775, 0.853035, 14.476481]], "positions": [[-0.018728, 0.010812, -0.000498], [1.495723, 2.548583, -0.02127], [2.938568, 0.029756, 0.020239], [4.398514, 2.558456, 0.020239], [1.518412, 0.854523, 2.564213], [2.974167, 3.375964, 2.564213], [4.421488, 0.859392, 2.579723], [5.934582, 3.397946, 2.381507], [2.958766, 1.703895, 4.980312], [4.456876, 4.2511, 4.877384], [5.92271, 1.722398, 4.866378], [7.379713, 4.246001, 4.866378], [4.450333, 2.560356, 7.242974], [5.917832, 5.102138, 7.242974], [1.466031, 2.565726, 7.257499], [2.950048, 5.121067, 7.20654], [5.885154, 3.426483, 9.591316], [4.425546, 0.857049, 9.587162], [2.966694, 3.42722, 9.560457], [1.470287, 0.835366, 9.560457], [1.476303, 4.246764, 11.911754], [0.015346, 1.716311, 11.911754], [4.423875, 4.270153, 12.076449], [2.911737, 1.731047, 11.916655]]}}, {"cell": "close-packed stack, one La in layer 2 from a fault", "k_mesh": [15, 15, 5], "energy_eV": -309026.79558413895, "stress_GPa": [[0.1111, 0.0247, 0.0292], [0.0247, 0.1396, -0.0169], [0.0292, -0.0169, -0.1213]], "total_site_moment_bohr_magnetons": 0.0, "start_made_by": "the ideal lattice", "start_angstrom": {"symbols": ["Au", "Au", "Au", "Au", "La", "Au", "Au", "Au", "Au", "Au", "Au", "Au", "Au", "Au", "Au", "Au", "Au", "Au", "Au", "Au", "Au", "Au", "Au", "Au"], "cell": [[5.909998, -0.0, 0.0], [2.954999, 5.118209, 0.0], [-1.4775, 0.853035, 14.476481]], "positions": [[0.0, 0.0, 0.0], [1.4775, 2.559104, 0.0], [2.954999, -0.0, 0.0], [4.432499, 2.559104, 0.0], [1.4775, 0.853035, 2.412747], [2.954999, 3.412139, 2.412747], [4.432499, 0.853035, 2.412747], [5.909998, 3.412139, 2.412747], [2.954999, 1.70607, 4.825494], [4.432499, 4.265174, 4.825494], [5.909998, 1.70607, 4.825494], [7.387498, 4.265174, 4.825494], [4.432499, 2.559104, 7.23824], [5.909998, 5.118209, 7.23824], [1.4775, 2.559104, 7.23824], [2.954999, 5.118209, 7.23824], [5.909998, 3.412139, 9.650987], [4.432499, 0.853035, 9.650987], [2.954999, 3.412139, 9.650987], [1.4775, 0.853035, 9.650987], [1.4775, 4.265174, 12.063734], [0.0, 1.70607, 12.063734], [4.432499, 4.265174, 12.063734], [2.954999, 1.70607, 12.063734]]}, "relaxed_by_dft_angstrom": {"symbols": ["Au", "Au", "Au", "Au", "La", "Au", "Au", "Au", "Au", "Au", "Au", "Au", "Au", "Au", "Au", "Au", "Au", "Au", "Au", "Au", "Au", "Au", "Au", "Au"], "cell": [[5.909998, 0.0, 0.0], [2.954999, 5.118209, 0.0], [-1.4775, 0.853035, 14.476481]], "positions": [[-0.041421, -0.005308, -0.131182], [1.461386, 2.59763, -0.131182], [2.96448, -0.005473, -0.148578], [4.423925, 2.564055, 0.015633], [1.480536, 0.851282, 2.412865], [2.957778, 3.410535, 2.427337], [4.43467, 0.854784, 2.422561], [5.90957, 3.409384, 2.422561], [2.99084, 1.712091, 4.975213], [4.445205, 4.231124, 4.975213], [5.895418, 1.714488, 4.977946], [7.391763, 4.262712, 4.808844], [4.439071, 2.55531, 7.380478], [5.925327, 5.109359, 7.295092], [1.482712, 2.575968, 7.270788], [2.943001, 5.105264, 7.270788], [5.924486, 3.414746, 9.654118], [4.437486, 0.839185, 9.654118], [2.941741, 3.419794, 9.634168], [1.470872, 0.856861, 9.621052], [1.498765, 4.252897, 12.005691], [-0.004915, 1.708907, 12.000243], [4.414968, 4.258151, 11.975521], [2.952316, 1.724763, 11.975521]]}}, {"cell": "close-packed stack, one La in layer 3 from a fault", "k_mesh": [15, 15, 5], "energy_eV": -309026.76108568424, "stress_GPa": [[0.173, 0.0201, 0.0128], [0.0201, 0.1962, -0.0074], [0.0128, -0.0074, -0.2978]], "total_site_moment_bohr_magnetons": 0.0, "start_made_by": "the ideal lattice", "start_angstrom": {"symbols": ["Au", "Au", "Au", "Au", "Au", "Au", "Au", "Au", "La", "Au", "Au", "Au", "Au", "Au", "Au", "Au", "Au", "Au", "Au", "Au", "Au", "Au", "Au", "Au"], "cell": [[5.909998, -0.0, 0.0], [2.954999, 5.118209, 0.0], [-1.4775, 0.853035, 14.476481]], "positions": [[0.0, 0.0, 0.0], [1.4775, 2.559104, 0.0], [2.954999, -0.0, 0.0], [4.432499, 2.559104, 0.0], [1.4775, 0.853035, 2.412747], [2.954999, 3.412139, 2.412747], [4.432499, 0.853035, 2.412747], [5.909998, 3.412139, 2.412747], [2.954999, 1.70607, 4.825494], [4.432499, 4.265174, 4.825494], [5.909998, 1.70607, 4.825494], [7.387498, 4.265174, 4.825494], [4.432499, 2.559104, 7.23824], [5.909998, 5.118209, 7.23824], [1.4775, 2.559104, 7.23824], [2.954999, 5.118209, 7.23824], [5.909998, 3.412139, 9.650987], [4.432499, 0.853035, 9.650987], [2.954999, 3.412139, 9.650987], [1.4775, 0.853035, 9.650987], [1.4775, 4.265174, 12.063734], [0.0, 1.70607, 12.063734], [4.432499, 4.265174, 12.063734], [2.954999, 1.70607, 12.063734]]}, "relaxed_by_dft_angstrom": {"symbols": ["Au", "Au", "Au", "Au", "Au", "Au", "Au", "Au", "La", "Au", "Au", "Au", "Au", "Au", "Au", "Au", "Au", "Au", "Au", "Au", "Au", "Au", "Au", "Au"], "cell": [[5.909998, 0.0, 0.0], [2.954999, 5.118209, 0.0], [-1.4775, 0.853035, 14.476481]], "positions": [[-0.011877, 0.006857, -0.138482], [1.467093, 2.565113, -0.042326], [2.952019, -0.013184, -0.028632], [4.442426, 2.568278, -0.028632], [1.44122, 0.841736, 2.278952], [2.946644, 3.449208, 2.278952], [4.450854, 0.842437, 2.27798], [5.908641, 3.412923, 2.449164], [2.948328, 1.709921, 4.822195], [4.428881, 4.267263, 4.828646], [5.904013, 1.707318, 4.835659], [7.383424, 4.269733, 4.835659], [4.464142, 2.567708, 7.377192], [5.918369, 5.086504, 7.377192], [1.457711, 2.570529, 7.383475], [2.958786, 5.116023, 7.217413], [5.908514, 3.412996, 9.779764], [4.448616, 0.84373, 9.693095], [2.96241, 3.429885, 9.675421], [1.465837, 0.837743, 9.675421], [1.497314, 4.250221, 12.056406], [0.022857, 1.696386, 12.056406], [4.427586, 4.268011, 12.077016], [2.946169, 1.711168, 12.026872]]}}], "run_times": ["r²SCAN equation of state in the DFT code (1 atoms): 14 s on 16 vCPUs (Intel Xeon).", "vibrations with the learned potential PET-OMat (108 atoms): 68 s on 16 vCPUs (Intel Xeon).", "search for sites, and vibrations, with the learned potential PET-OMat (108 atoms): 110 s on 16 vCPUs (AMD EPYC).", "r²SCAN relaxation, 4 runs (24 to 108 atoms): 36 to 233 s each on 16 vCPUs (AMD EPYC, Intel Xeon).", "r²SCAN relaxation, 4 runs (24 atoms): 57 to 1,068 s each on 60 vCPUs (AMD EPYC).", "search for states of lower symmetry with the learned potential PET-OMat (24 atoms): 27 s on 16 vCPUs (AMD EPYC)."]}